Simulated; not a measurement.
{"formula": "InGa4", "space_group": "Fmmm", "property": "electric field gradients and quadrupole couplings", "method": {"name": "r²SCAN", "program": "dft", "known_error": "In our tests on 74 crystals, 83 quadrupole couplings of various elements lay typically 10% from the measured ones, and within 25% four times in five, though small ones can be far off."}, "notes": ["The gradients are for atoms at rest. Vzz is the tensor's principal value of largest size. A coupling is the size of eQVzz/h, for the isotope's tabulated quadrupole moment Q (Stone, IAEA, INDC(NDS)-0833, 2021). A site's number counts its element's sites in the structure's order.", "Spin–orbit coupling is left out, which can move the gradients at and beside In. In our tests it moved some heavy elements' by next to nothing, and Bi's in Bi₂Se₃ by over half."], "caution": "Some of these results are doubtful; see the notes after them.", "structure": {"cell": {"a": 4.105, "b": 4.836, "c": 19.809}, "sites": [["In", "4a", 0, 0, 0], ["Ga", "8i", 0, 0, 0.2036], ["Ga", "8i", 0, 0, 0.3874]], "relaxed_in": "r²SCAN", "starting_structure": "a calculated one from the Alexandria database"}, "values": {"sites": {"In": {"Vzz_1e21_V_per_m2": -1.85, "asymmetry": 0.71, "isotope": "115In", "quadrupole_coupling_size_MHz": 34.5, "highest_NQR_line_MHz": 5.51}, "Ga1": {"Vzz_1e21_V_per_m2": 4.61, "asymmetry": 0.1, "Vzz_axis": "along b", "isotope": "69Ga", "quadrupole_coupling_size_MHz": 19.1, "highest_NQR_line_MHz": 9.55}, "Ga2": {"Vzz_1e21_V_per_m2": 3.56, "asymmetry": 0.28, "Vzz_axis": "along b", "isotope": "69Ga", "quadrupole_coupling_size_MHz": 14.7, "highest_NQR_line_MHz": 7.46}}}, "ground_state": {"method": "r²SCAN", "program": "dft", "energy_above_hull_meV_per_atom": 125, "magnetic_order": "none"}, "notes_on_the_results": {"notes": ["By Löwdin's projections, Ga1's p orbital along the axis of Vzz holds 0.53 electrons, and the two across it 0.63 each on average; Ga2's p orbital along the axis of Vzz holds 0.53 electrons, and the two across it 0.61 each on average. These counts move charge from anions to cations, so they compare only between sites with like neighbours, and to about 0.03 electron. In our tests an imbalance of under 0.2 electron followed the gradient poorly.", "At In, a coarser mesh of k-points may change the gradient by up to a quarter, or by 0.04 × 10²¹ V/m² where it is small.", "The remaining notes are on the crystal's structure and ground state.", "Another structure of this formula, one from Alexandria in space group Fmmm too but with its atoms arranged differently, lies 72 meV per atom below the crystal."]}, "run_times": {"this_property": ["r²SCAN single point with electric field gradients (5 atoms, 4,032 k-points): 17 s on 16 vCPUs (AMD EPYC).", "r²SCAN single point with electric field gradients (5 atoms, 1,920 k-points): 30 s on 4 vCPUs (AMD EPYC).", "r²SCAN single point (5 atoms, 960 k-points): 22 s on 4 vCPUs (AMD EPYC).", "Together these used 8.0 vCPU-minutes."]}}